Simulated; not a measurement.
{"formula": "CsCuHfTe2S", "space_group": "Cmcm", "property": "Bader charges", "method": {"name": "r²SCAN+rVV10, with Bader's analysis of the density", "program": "our DFT code", "known_error": "In our tests on over 100 crystals, our DFT code's and VASP's mean charges of an element differed by 0.01 e in the median, and by about 0.3 e at most, in perchlorates, where our DFT code's match a calculation with all the electrons."}, "notes": ["A Bader charge is not an oxidation state: in a salt it's usually smaller, and in an alloy it also counts how the atoms share the space.", "Our own script averages the atoms' charges, and gives any maximum of the density on a bond between two like atoms of a non-metal or metalloid to those atoms.", "The values leave out spin–orbit coupling.", "The remaining notes are on the crystal's structure and ground state.", "r²SCAN+rVV10 puts Cu's and Ag's filled d levels too high, so such a compound's gap is typically 0.6 to 1.1 eV too narrow, and can close."], "values": {"mean_charges_e": {"Cs": 0.77, "Cu": 0.32, "Hf": 1.97, "Te": -0.95, "S": -1.16}, "mean_basin_volumes_Å3": {"Cs": 35.4, "Cu": 13.8, "Hf": 14.1, "Te": 40.3, "S": 25.9}}, "structure": {"cell": {"a": 4.006, "b": 16.653, "c": 10.172}, "sites": [["Cs", "4c", 0, 0.27, 0.25], ["Cu", "4c", 0, 0.5258, 0.25], ["Hf", "4a", 0, 0, 0], ["Te", "8f", 0, 0.3797, 0.5503], ["S", "4c", 0, 0.9543, 0.25]], "relaxed_in": "r²SCAN+rVV10", "starting_structure": "a calculated one from the Open Quantum Materials Database"}, "ground_state": {"method": "r²SCAN+rVV10", "program": "our DFT code", "energy_above_hull_meV_per_atom": 32, "magnetic_order": "none"}, "run_times": {"this_property": ["Our DFT code, r²SCAN+rVV10 single point with Bader charges (12 atoms, 120 k-points): 59 s on 4 vCPUs (Intel Xeon)."]}}